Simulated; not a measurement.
{"formula": "Ag8InGa4", "space_group": "C2/m", "property": "optical response and colour of a metal", "method": {"name": "r²SCAN", "program": "dft", "known_error": "In our tests on 21 metals, its reflectance near 633 nm missed the measured one by 4 percentage points in the median, but by 19 to 28 in copper, TiN and AuAl₂, and in an earlier test by 38 in VN."}, "notes": ["The spectrum is that of independent particles, without local fields or spin–orbit coupling. The free electrons' damping isn't calculated, but taken as 0.1 eV. The transitions between bands are smeared by 0.1 eV, and their lifetimes, which would smooth peaks and dips, are left out.", "A reflectance is a flat surface's at normal incidence, and the colour is that of its mirror reflection in daylight. They and ε are means over polarisations. The film is free-standing and has that mean ε, and the sunlight is AM1.5G. The sphere is far smaller than the wavelength, and a value for a range is a mean over photon energy.", "r²SCAN puts the filled d bands of Ag too high, so any transitions from them begin too low, in a true metal by some tenths of an eV.", "The lowest plasmon is taken as the first energy at which ε₁ rises through zero with an ε₂ under 2, or under 5 if that zero is sharp. The strongest peak of energy loss can lie far higher. Over 8 eV ε₁ often grazes zero, so the plasmon can be many eV wide, and another zero could have counted. Its energy hasn't been tested against measurement."], "structure": {"cell": {"a": 9.293, "b": 4.064, "c": 12.051, "beta": 94.51}, "sites": [["Ag", "4i", 0.0734, 0, 0.765], ["Ag", "4i", 0.2363, 0, 0.3167], ["Ag", "4i", 0.3032, 0, 0.0834], ["Ag", "4i", 0.4555, 0, 0.6109], ["In", "2a", 0, 0, 0], ["Ga", "4i", 0.1489, 0, 0.5391], ["Ga", "4i", 0.3788, 0, 0.8333]], "relaxed_in": "r²SCAN", "starting_structure": "a calculated one from the Alexandria database"}, "values": {"unscreened_plasma_energy_of_free_electrons_eV": 6.29, "least_unscreened_plasma_energy_over_polarisations_eV": 5.67, "polarisation_of_plasmon_and_onset": "in the direction in which the crystal conducts best", "lowest_plasmon_eV": 9.8, "interband_onset_eV": null, "reflectance_percent": {"450 nm": 73, "550 nm": 79, "633 nm": 80, "650 nm": 80}, "permittivity_at_633_nm": {"ε1": -23, "ε2": 17}, "interband_ε2": {"0.5 eV": 136, "0.75 eV": 89, "1 eV": 53, "1.25 eV": 32, "1.5 eV": 24, "2 eV": 16, "3 eV": 7.8, "5 eV": 3.7}, "plasmonic_quality_−ε1/ε2_at_633_nm": 1.3, "colour_CIELAB": {"L*": 91, "a*": 0, "b*": 4, "C*": 4}, "sunlight_absorbed_by_an_opaque_piece_percent": 19, "daylight_through_a_10_nm_film_percent": 23, "width_of_hyperbolic_range_eV": 0.0, "absorption_of_a_small_sphere_in_water_um2_per_um3": {"400 to 700 nm": 13, "700 to 1350 nm": 2.0}, "mean_interband_ε2_from_800_to_2500_nm": 61}, "ground_state": {"method": "r²SCAN", "program": "dft", "energy_above_hull_meV_per_atom": 58, "magnetic_order": "none"}, "notes_on_the_results": {"notes": ["The free electrons' plasma energy is 6.29 eV (6.6 along b, 6.5 at 46° from a and 5.7 at 41° from c). The plasmon is given for light polarised in the direction in which the crystal conducts best. With the transitions between bands, the lowest plasmon lies at 9.80 eV, where that polarisation's ε₁ rises through zero and ε₂, with the free electrons' part, is 1.6.", "For light polarised in the direction in which the crystal conducts best, the ε₂ of the transitions between bands is already over 1 at 0.3 eV, the lowest energy that is looked at, so no onset is given. A clear window, in which it stays under 1 just above the plasmon, is looked for only where the plasmon lies under 5 eV.", "At 633 nm, depending on the polarisation, the reflectance runs from 77 to 82%, a contrast of 5 points.", "The absorption of a small sphere of it in water has no strong, clear peak between 0.5 and 5 eV, but rises to 129 μm² per μm³ by 5 eV. The sphere's plasmon needs ε₁ near −3.5 and a small ε₂."]}, "run_times": {"this_property": ["r²SCAN single point with independent-particle optics (13 atoms, 288 k-points, 144-point k-mesh for the optics, 178 bands, k·p interpolation between the k-points): 66 s on 16 vCPUs (Intel Xeon)."]}}